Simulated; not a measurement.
{"formula": "CaMnO3", "space_group": "Cmcm", "property": "electric field gradients and quadrupole couplings", "method": {"name": "r²SCAN+U (U = 1.7 eV on Mn)", "program": "dft", "known_error": "In our tests on 74 crystals, none a known magnet or with a U, 83 quadrupole couplings lay typically 10% from the measured ones, but small ones can be far off, and in four salts with nearly degenerate d orbitals Fe's Mössbauer splittings were mostly 1.6 to 3 times too large."}, "notes": ["The gradients are for atoms at rest. Vzz is the tensor's principal value of largest size. A coupling is the size of eQVzz/h, for the isotope's tabulated quadrupole moment Q (Stone, IAEA, INDC(NDS)-0833, 2021). A site's number counts its element's sites in the structure's order.", "The gradients are those of the magnetic state, whose order, uneven filling of the orbitals or slight distortion can give a site a gradient or an asymmetry that the structure's symmetry forbids. Where it makes a site's atoms differ, the largest is given. An NQR line leaves out the hyperfine field of that order, which would split it.", "The remaining notes are on the crystal's structure and ground state.", "In our tests on oxides, the gap in r²SCAN with a U missed measured ones by 0.5 eV on average, and was about as often too wide as too narrow.", "r²SCAN+U can choose the wrong magnetic order, or give one to a crystal that really has none."], "caution": "Some of these results are doubtful; see the notes after them.", "values": {"sites": {"Ca": {"Vzz_1e21_V_per_m2": 2.54, "asymmetry": 0.7, "isotope": "43Ca", "quadrupole_coupling_size_MHz": 2.51, "highest_NQR_line_MHz": 0.509}, "Mn": {"Vzz_1e21_V_per_m2": 3.39, "asymmetry": 0.83, "Vzz_axis": "at 88° to its shortest bond (to O)", "isotope": "55Mn", "quadrupole_coupling_size_MHz": 27.0, "highest_NQR_line_MHz": 7.34}, "O1": {"Vzz_1e21_V_per_m2": 9.82, "asymmetry": 0.93, "isotope": "17O", "quadrupole_coupling_size_MHz": 6.08, "highest_NQR_line_MHz": 1.63}, "O2": {"Vzz_1e21_V_per_m2": -9.05, "asymmetry": 0.43, "isotope": "17O", "quadrupole_coupling_size_MHz": 5.6, "highest_NQR_line_MHz": 1.63}}}, "structure": {"cell": {"a": 2.936, "b": 9.818, "c": 7.163}, "sites": [["Ca", "4c", 0, 0.2568, 0.25], ["Mn", "4a", 0, 0, 0], ["O", "4c", 0, 0.9361, 0.25], ["O", "8f", 0, 0.3755, 0.548]], "relaxed_in": "r²SCAN+U (U = 1.7 eV on Mn)", "starting_structure": "a calculated one from the Open Quantum Materials Database"}, "ground_state": {"method": "r²SCAN+U", "program": "dft", "energy_above_hull_meV_per_atom": 44, "magnetic_order": "ferromagnetic"}, "notes_on_the_results": {"notes": ["By Löwdin's projections, Mn's d orbitals hold 4.97 electrons, and dxy + dx²−y² − (dxz + dyz)/2 − dz² is +0.01, with z along the axis of Vzz. These counts move charge from anions to cations, so they compare only between sites with like neighbours, and to about 0.03 electron. A positive imbalance makes Vzz more positive, but uneven p orbitals, which aren't counted, often outweigh it.", "Where the asymmetry is near 1, Vzz's sign and axis say little.", "The remaining notes are on the crystal's structure and ground state.", "Another structure of this formula, one from the Materials Project in space group Pnma, lies 32 meV per atom below the crystal."]}, "run_times": {"this_property": ["r²SCAN+U single point with electric field gradients (10 atoms, 432 k-points, spin-polarised): 59 s on 4 vCPUs (Intel Xeon).", "r²SCAN+U single point (10 atoms, 432 k-points, spin-polarised): 89 s on 4 vCPUs (Intel Xeon).", "Together these used 9.9 vCPU-minutes."]}}